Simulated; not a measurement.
{"formula": "Bi2CuSbO6", "space_group": "P2_1/c", "property": "point defect", "of": {"defect": "Bi vacancy"}, "method": {"name": "HSE06 supercell at one k-point, with the atoms held where r²SCAN left them after a search in PBEsol, and corrected for its size", "program": "VASP 6.6.1, with our DFT code for the band gap and the permittivities, and pydefect 0.10.1 for the correction", "known_error": "This sort of defect wasn't checked systematically, but donors' levels deeper than 0.1 eV were 0.3 eV from measured ones on average, and anion vacancies' 0.5 eV; it binds localised holes less deeply than our study in r²SCAN, by up to 2 eV in the widest gaps."}, "notes": ["Charges from +1 to −3 were calculated, in a supercell of 80 atoms whose images lie 11.1 Å apart. There, at one mean-value k-point, away from Γ, VASP relaxed 37 defect structures with PBEsol, and then, with r²SCAN, the best at each charge that the defect held. A relaxation stops, often at its first step in the second functional, once it is predicted to gain under 4 meV more in the first or 8 meV in the second, and that gain is counted. One that runs out of steps may have up to 50 meV left. The size correction (after Kumagai and Oba) uses a static permittivity of 26 to 196 by axis.", "Only the nearest neighbours are listed, so longer bonds may be left out.", "In such a compound of Bi, HSE06's gap may be too wide as well as too narrow, and the levels' depths err with it.", "The remaining notes are on the crystal's structure and ground state.", "r²SCAN binds monovalent Cu in oxides too weakly against divalent Cu and the metal, by about 0.1 eV for each Cu atom in our test against measurement. So it makes Cu₂O unstable against CuO and Cu, though the real one is stable.", "r²SCAN puts Cu's and Ag's filled d levels too high, so such a compound's gap is typically 0.8 to 1.5 eV too narrow, and can close.", "With spin–orbit coupling a gap in r²SCAN is usually too narrow, so it needn't be nearer the real one than the gap without."], "caution": "Some of these results are doubtful; see the notes after them.", "values": {"host_band_gap_eV": 2.88, "stable_charges": null, "transition_levels": [{"charges": "0/-1", "above_valence_band_eV": null, "below_conduction_band_eV": null}, {"charges": "-1/-2", "above_valence_band_eV": null, "below_conduction_band_eV": null}, {"charges": "-2/-3", "above_valence_band_eV": 1.92, "below_conduction_band_eV": 0.96}]}, "structure": {"cell": {"a": 5.828, "b": 6.482, "c": 9.003, "beta": 126.53}, "sites": [["Bi", "4e", 0.257, 0.0576, 0.756], ["Cu", "2a", 0, 0, 0], ["Sb", "2d", 0.5, 0, 0.5], ["O", "4e", 0.1549, 0.1194, 0.4582], ["O", "4e", 0.3316, 0.7179, 0.4405], ["O", "4e", 0.362, 0.0478, 0.2347]], "relaxed_in": "r²SCAN", "starting_structure": "a calculated one from the Alexandria database"}, "ground_state": {"method": "r²SCAN", "program": "our DFT code", "energy_above_hull_meV_per_atom": 99, "magnetic_order": "none"}, "notes_on_the_results": {"notes": ["VASP then ran HSE06 on two of the defect's structures and on the perfect cell, with the atoms held. Those are the states that were stable in r²SCAN or might become so, and the hybrid hasn't tested any other charge. The valence-band top is the perfect cell's highest level, moved by r²SCAN's step from its k-point to the true top, and the gap of 2.9 eV is HSE06's by our DFT code. These values leave out spin–orbit coupling, which narrows the ground state's gap by 0.37 eV.", "As the Fermi level rises through the gap, the defect's charge seems to go from 0 to −1, then −2, then −3. (0/−1) isn't settled: at a charge of 0, a further hole may well be held like the one before it, but this method can't show by how much. (−1/−2) isn't settled: at a charge of −1, a further hole may well be held like the one before it, but this method can't show by how much. (−2/−3) lies 1.92 eV above the valence-band top and 0.96 eV below the conduction-band bottom. It isn't known whether the defect can turn positive.", "Counting from the valence-band top, the study from r²SCAN's energies, in the same gap, has (0/−1) not settled; (−1/−2) not settled; (−2/−3) at 1.73 eV. That study's energy at a charge of −2 isn't plain r²SCAN's, whose self-interaction tends to spread a carrier. The trapped hole's energy is taken from its orbital, as calculated in the same structure without that carrier. Not all of that study's levels are settled.", "At a charge of −3, its 6 nearest O (at first 2.28 to 2.66 Å away) move by up to 0.4 Å outwards. At a charge of −2, with one unpaired electron and 73% of the atoms' spin on one Cu, one Cu atom nearby moves 2.0 Å towards the site, and then has 4 O at 1.99 to 2.15 Å.", "At a charge of −2, HSE06 leaves a force of 1.1 eV/Å, net of any in the perfect cell, on an atom, so that state might gain up to some tenths of an eV by relaxing. With self-interaction taken out, the study in r²SCAN traps a hole 1.73 eV from the valence-band top, at a charge of −2. Methods can differ by half an eV or more on such a carrier, even on one structure.", "At a charge of +1 and −1 at least one starting structure didn't settle, or rearranged the whole cell, and is left out. At a charge of −1 or above, the vacancy's holes can bond the anions around it in many ways. So further starting structures brought those anions together, or moved one towards the empty site. The most promising new structures, if any, were also relaxed in r²SCAN, and count where it finds them clearly lower. A still lower one isn't ruled out.", "The study in r²SCAN has these doubts, which the hybrid hasn't tested. With the Fermi level at the conduction-band bottom, Sb on Bi's site and a distant vacancy of Sb together cost 3.2 eV less, so there this vacancy may turn into such a pair."]}, "run_times": {"this_property": ["Our DFT code, r²SCAN single point (20 atoms, 36 k-points): 15 s on 4 vCPUs (AMD EPYC).", "Our DFT code, HSE06 single point with band energies (20 atoms, 36 k-points, bands at 4 k-points): 81 s on 16 vCPUs (AMD EPYC).", "Our DFT code, r²SCAN single point with band energies (20 atoms, 80 k-points, bands at 4 k-points): 35 s on 4 vCPUs (Intel Xeon).", "Our DFT code, r²SCAN DFPT Γ-point phonons, permittivity and Born charges with their ground state (20 atoms, 54 k-points, further k-points of its own for the field's response): 2.1 min on 16 vCPUs (Intel Xeon).", "Our DFT code, r²SCAN DFPT Γ-point phonons with their ground state (20 atoms, 224 k-points): 2.3 min on 16 vCPUs (AMD EPYC).", "pydefect, finite-size charge corrections, 46 runs: 2 to 8 s each on 4 vCPUs, summing to 2.2 min.", "Its runs, timed or not, include those on the perfect crystal, and the semilocal search for the defect's structures."]}}